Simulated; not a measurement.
{"formula": "CaSiN2", "space_group": "Pbca", "property": "relaxed structure and ground state", "method": {"name": "LDA", "program": "dft", "in_general": "The crystal is relaxed with density functional theory in a plane-wave PAW code, using LDA, the local density approximation, with spin. DFT starts from a learned potential's guess (PET-MAD or PET-OMat) where that lies near the starting structure, and from the starting structure too where the guess goes far. A few collinear magnetic orders are tried wherever a moment survives, and the relaxation keeps the starting symmetry unless such an order lowers it. All this is at 0 K, for perfectly ordered crystals, without zero-point energy, spin–orbit coupling, a Hubbard U or long-range dispersion forces.", "caveats": ["Its PAW files were made for PBE, and in tests two programs' LDA formation energies typically differed by 0.01 eV per atom, and by 0.02 in oxides."]}, "values": {"volume_Å3_per_atom": 11.65, "density_g_per_cm3": 3.43, "formation_energy_eV_per_atom": -1.58, "band_gap_eV": 3.5, "least_direct_gap_eV": 3.5, "magnetic_order": "none"}, "structure": {"cell": {"a": 5.053, "b": 10.054, "c": 14.683}, "sites": [["Ca", "8c", 0.1505, 0.225, 0.1874], ["Ca", "8c", 0.241, 0.5098, 0.5652], ["Si", "8c", 0.1812, 0.2296, 0.4372], ["Si", "8c", 0.2277, 0.5164, 0.8119], ["N", "8c", 0.0974, 0.5245, 0.2145], ["N", "8c", 0.1541, 0.7219, 0.0362], ["N", "8c", 0.1928, 0.5718, 0.41], ["N", "8c", 0.2202, 0.1818, 0.8368]], "relaxed_in": "LDA", "starting_structure": "a measured one from the Crystallography Open Database", "before_relaxation": {"space_group": "Pbca", "cell": {"a": 5.123, "b": 10.207, "c": 14.823}, "sites": [["Ca", "8c", 0.1538, 0.2259, 0.1876], ["Ca", "8c", 0.2414, 0.5097, 0.565], ["Si", "8c", 0.1828, 0.23, 0.4372], ["Si", "8c", 0.2265, 0.5166, 0.8121], ["N", "8c", 0.0949, 0.5226, 0.2155], ["N", "8c", 0.1495, 0.7239, 0.0354], ["N", "8c", 0.1972, 0.5732, 0.409], ["N", "8c", 0.2238, 0.1798, 0.8382]]}}, "measured": ["Measured at 150 K: a = 5.123 Å, b = 10.207 Å and c = 14.823 Å (Gál et al., Inorganic Chemistry, 2004; COD 4311197). The relaxed volume is 3.8% smaller. In the measured cell, the relaxed fractional coordinates put every atom within 0.04 Å of its measured place."], "notes_on_the_results": {"notes": ["Relaxed CaSiN₂: space group Pbca, 64 atoms in the primitive cell, 11.65 Å³ per atom, 3.43 g/cm³", "Neighbours: Ca1 has 8 N (4 at 2.39 to 2.43 and 4 at 2.73 to 3.05 Å), 2 Si at 3.00 and 3.06 Å and 1 Ca at 3.00 Å. Ca2 has 6 N (4 at 2.36 to 2.43 and 2 at 2.77 to 3.00 Å), 1 Si at 2.93 Å and 1 Ca at 3.00 Å [2 more N at 3.24 to 3.33 Å]. Si1 and Si2 have 4 N at 1.72 to 1.76 Å [SiN₄ tetrahedron, angles 103 to 121°]. N1 and N3 have 2 Si at 1.73 to 1.76 Å (124 to 128° apart) and 4 Ca (2 at 2.36 to 2.42 and 2 at 2.73 to 3.05 Å). N2 and N4 have 2 Si at 1.72 to 1.74 Å (130 to 134° apart) and 3 Ca (2 at 2.39 to 2.43 and 1 at 2.77 to 3.05 Å). The shortest Si–Si distance is 3.09 Å.", "Formation energy: −1.580 eV per atom, from fcc Ca (space group Fm-3m), Si (space group Fd-3m) and N₂ molecules.", "Magnetism: no moments survive from a start with parallel spins.", "Band gap (LDA): 3.50 eV, direct, at Γ. The conduction bands are as low at a point near k = (0, 0.17, 0), to within 0.01 eV. Here k is in the reciprocal axes of the conventional cell."]}, "run_times": {"this_calculation": ["The learned potential PET-MAD, first guess at the structure, which DFT may not use (64 atoms): 13 s on 4 vCPUs (Intel Xeon).", "LDA single point, 2 runs (64 atoms): 18 s (16 k-points, spin-polarised) and 30 s (60 k-points) on 16 vCPUs (AMD EPYC).", "LDA relaxation (64 atoms, 16 k-points, 6 steps): 24 s on 16 vCPUs (Intel Xeon).", "LDA single point with band energies, 2 runs (64 atoms, 16 k-points): 13 s (bands at 5 k-points) and 25 s (bands at 36 k-points) on 16 vCPUs (AMD EPYC).", "Together these used 30 vCPU-minutes."]}}